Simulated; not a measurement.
{"formula": "Rb3Nd2PmS6", "space_group": "C2/m", "property": "electric field gradients and quadrupole couplings", "method": {"name": "r²SCAN+rVV10", "program": "our DFT code", "known_error": "In our tests on 74 crystals, 83 quadrupole couplings of various elements lay typically 10% from the measured ones, and within 25% four times in five, though small ones can be far off."}, "notes": ["The gradients are for atoms at rest. Vzz is the tensor's principal value of largest size. A coupling is the size of eQVzz/h, for the isotope's tabulated quadrupole moment Q (Stone, IAEA, INDC(NDS)-0833, 2021). A site's number counts its element's sites in the structure's order.", "Any hyperfine field from the 4f moments of Nd and Pm is left out.", "The remaining notes are on the crystal's structure and ground state.", "Nd and Pm are calculated as trivalent, with their 4f electrons held in the core, so those moments and levels are left out. Their PAW files are pslibrary's, regenerated with an added f projector that was set by agreement with VASP.", "The gap in r²SCAN+rVV10 is usually too narrow, but the 4f levels that are left out, above all Pr's and Tb's, can really lie inside a wide gap, and make the real one narrower still."], "values": {"sites": {"Rb1": {"Vzz_1e21_V_per_m2": -5.46, "asymmetry": 0.01, "Vzz_axis": "at 46° to its shortest bond (to S)", "isotope": "87Rb", "quadrupole_coupling_size_MHz": 17.6, "highest_NQR_line_MHz": 8.81}, "Rb2": {"Vzz_1e21_V_per_m2": -5.46, "asymmetry": 0.01, "Vzz_axis": "at 46° to its shortest bond (to S)", "isotope": "87Rb", "quadrupole_coupling_size_MHz": 17.6, "highest_NQR_line_MHz": 8.8}, "Nd": {"Vzz_1e21_V_per_m2": null}, "Pm": {"Vzz_1e21_V_per_m2": null}, "S1": {"Vzz_1e21_V_per_m2": 0.089, "asymmetry": 0.57, "isotope": "33S", "quadrupole_coupling_size_MHz": 0.149, "highest_NQR_line_MHz": 0.078}, "S2": {"Vzz_1e21_V_per_m2": 0.077, "asymmetry": 0.42, "isotope": "33S", "quadrupole_coupling_size_MHz": 0.13, "highest_NQR_line_MHz": 0.067}}}, "structure": {"cell": {"a": 7.244, "b": 12.547, "c": 8.003, "beta": 107.57}, "sites": [["Rb", "2a", 0, 0, 0], ["Rb", "4g", 0, 0.3328, 0], ["Nd", "4h", 0, 0.1665, 0.5], ["Pm", "2d", 0, 0.5, 0.5], ["S", "4i", 0.2352, 0, 0.7], ["S", "8j", 0.2322, 0.3343, 0.6996]], "relaxed_in": "r²SCAN+rVV10", "starting_structure": "a calculated one from the Alexandria database"}, "ground_state": {"method": "r²SCAN+rVV10", "program": "our DFT code", "energy_above_hull_meV_per_atom": 0, "magnetic_order_without_4f_moments": "none"}, "notes_on_the_results": {"notes": ["In 10²¹ V/m², Vzz comes out as +4.66 (asymmetry 0.01) at Nd and +4.26 (asymmetry 0.03) at Pm. That isn't given as a value, since the 4f electrons are frozen as a round shell, which leaves out their own gradient."]}, "run_times": {"this_property": ["Our DFT code, r²SCAN+rVV10 single point with electric field gradients (12 atoms, 108 k-points): 11 s on 16 vCPUs (Intel Xeon)."]}}